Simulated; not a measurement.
{"material": "amorphous Ti₃₀Nb₂₇Zr₂₄Si₁₉ oxide", "nominal_atomic_percent": {"Nb": 8.61, "O": 68.1, "Si": 6.06, "Ti": 9.57, "Zr": 7.66}, "how_its_cells_were_made": "The learned potential PET-MAD-S 1.6 cooled 6 melts of about 100 atoms (starting temperature 3400 to 4100 K) at 76 to 90 K/ps, with its pressure corrected to DFT's, to 45% of their starting temperature, and then to 300 K in a few ps. VASP, in r²SCAN+rVV10 without spin, then relaxed each glass's atoms and volume at 0 K. Springs kept the hot anions from pairing. So fast a quench leaves more disorder than a real glass has, and the composition may really crystallise or unmix.", "cell": "Number 2 of 6. One cell's values scatter about the glass's.", "atoms_in_the_cell": {"Nb": 10, "O": 69, "Si": 6, "Ti": 9, "Zr": 7}, "structure": {"method": "A learned potential's quench, last relaxed in r²SCAN+rVV10 by our DFT code.", "cubic_cell_side_angstrom": 10.94, "positions_angstrom": {"Nb": [[1.43, 1.07, 8.14], [8.74, 8.67, 10.03], [2.61, 0.86, 4.78], [4.14, 5.64, 7.51], [5.43, 8.46, 8.39], [7.86, 10.85, 1.27], [0.6, 8.41, 8.22], [7.23, 2.24, 4.96], [3.27, 8.65, 5.51], [10.28, 5.7, 6.59]], "O": [[3.42, 2.18, 6.02], [3.91, 8.73, 7.37], [7.93, 0.25, 7.11], [9.86, 0.28, 0.66], [10.35, 1.12, 7.2], [5.72, 10.45, 8.33], [1.42, 8.55, 6.61], [8.05, 2.97, 6.52], [10.06, 7.19, 8.11], [5.96, 2.06, 9.35], [2.4, 9.93, 4.11], [8.18, 8.82, 0.82], [6.98, 5.65, 4.27], [8.37, 8.37, 4.38], [4.22, 10.51, 5.58], [5.12, 4.15, 6.98], [8.64, 4.04, 0.03], [5.18, 5.04, 2.58], [3.72, 8.67, 1.64], [4.98, 6.55, 0.71], [6.22, 7.58, 2.77], [6.12, 10.28, 1.54], [6.51, 9.0, 6.54], [7.37, 8.05, 8.79], [10.59, 8.84, 10.33], [5.84, 3.12, 4.22], [5.34, 3.84, 0.39], [8.42, 6.31, 6.39], [10.28, 5.76, 1.25], [3.16, 4.1, 1.94], [4.82, 7.94, 4.94], [6.8, 0.43, 4.69], [4.35, 6.74, 9.03], [6.71, 4.68, 9.21], [0.93, 5.48, 7.7], [8.61, 6.6, 10.32], [9.38, 4.61, 8.17], [7.83, 10.51, 10.01], [0.51, 1.4, 10.06], [1.76, 0.3, 6.49], [1.85, 7.63, 9.34], [3.05, 6.47, 6.24], [1.68, 7.07, 1.3], [3.58, 1.75, 3.44], [0.29, 6.53, 5.27], [9.79, 9.65, 8.05], [0.93, 4.84, 3.36], [3.04, 5.37, 0.01], [8.73, 2.55, 3.88], [1.6, 10.18, 1.05], [3.02, 4.27, 8.42], [2.44, 7.42, 3.95], [0.97, 1.69, 4.26], [10.72, 8.99, 3.22], [8.66, 10.59, 2.95], [10.38, 3.99, 5.72], [10.84, 3.07, 1.69], [7.64, 5.65, 1.68], [5.94, 6.65, 7.22], [3.18, 4.44, 4.7], [1.28, 10.24, 8.96], [5.86, 1.58, 6.8], [9.77, 10.31, 5.36], [8.68, 2.12, 9.13], [5.03, 8.73, 10.31], [3.13, 1.57, 8.58], [7.76, 1.75, 0.76], [0.73, 2.96, 7.98], [0.79, 4.26, 10.21]], "Si": [[8.85, 5.55, 0.63], [9.47, 10.72, 6.89], [4.35, 4.99, 1.03], [1.38, 4.29, 8.7], [6.52, 5.97, 2.78], [9.4, 9.53, 3.97]], "Ti": [[0.46, 10.56, 10.74], [7.06, 0.72, 8.75], [9.48, 2.85, 7.59], [5.95, 10.7, 6.19], [1.92, 5.85, 4.63], [4.4, 2.51, 7.46], [5.44, 8.52, 1.32], [6.78, 3.34, 10.41], [4.11, 3.54, 3.52]], "Zr": [[9.86, 2.29, 0.11], [3.23, 7.4, 10.78], [7.82, 6.04, 8.36], [1.22, 4.99, 1.18], [6.91, 7.39, 5.26], [10.69, 3.14, 3.77], [1.61, 8.75, 2.5]]}}, "density": {"method": "The volume that VASP's r²SCAN+rVV10 gave after the learned potential's quench.", "known_error": "It was 4% from the measured density (root mean square) in 45 oxide glasses and dense films.", "g_per_cm3": 4.15}, "thermal_conductivity": {"method": "Calculated by the harmonic theory of Allen and Feldman, in r²SCAN+rVV10 without spin, by our plane-wave PAW DFT code. That relaxed the cell's atoms again at its volume, to 0.003 eV/Å, and found its force constants by perturbation theory, at 500 eV and Γ. They were interpolated to 4×4×4 wavevectors, with the long-ranged forces of the Born charges. A mode's diffusivity sums its couplings to the others by the heat flux, and we gave that sum's delta function a Gaussian's standard deviation of 1.2 meV, which is four spacings of the lower half of the modes. The modes have Bose–Einstein statistics, and the structure is frozen at every temperature. Anharmonicity, the long free paths of sound waves, any electrons' heat and a film's interfaces are left out.", "known_error": "It usually reads low, and it failed its check on films. For about 55 bulk oxide glasses at room temperature, it gave a median 0.8 of the measured value, and 0.65 to 1.1 for eight in ten. About a quarter of those were measured as diffusivities, which we multiplied by our own heat capacities. For 19 oxide and nitride films the median was 0.8 too, but that range was 0.5 to 1.6, and it predicted the changes between one laboratory's films no better than assuming none. In–Zn and In–Ga–Zn oxides read 0.45 to 0.75, and no oxide of Hf or Zr could be checked. Other temperatures are nearly unchecked, and the cold values can be much lower still, as Si₃N₄'s was at 100 K.", "at_300_k_w_per_m_k": 0.9, "along_x_y_and_z_at_300_k_w_per_m_k": [0.911, 0.913, 0.876], "by_temperature_w_per_m_k": {"100 K": 0.441, "150 K": 0.618, "200 K": 0.743, "250 K": 0.834, "300 K": 0.9, "400 K": 0.986, "500 K": 1.04, "600 K": 1.07}}, "dielectric_response": {"method": "Perturbation theory in r²SCAN+rVV10 by our DFT code, on a shifted 2×2×2 mesh, with the ions' part from the harmonic modes at Γ. One soft mode can dominate that part in a cell.", "known_error": "These weren't themselves checked against measurements. In 356 oxide cells both constants were a median 2% above those of a method in VASP, whose static constant erred by about 25% against measured oxides. That one was 1.6 to 1.8 times too high for five of nine films with much La or Zr, and only 0.4 to 0.6 of the four highest measured constants, those of Nb₂O₅, SrTa₂O₆, LaLuO₃ and a bismuth borate.", "electronic_dielectric_constant": 4.34, "static_dielectric_constant": 19.4, "mean_born_charges_e": {"Nb": 5.97, "O": -2.4, "Si": 3.92, "Ti": 4.87, "Zr": 5.5}}, "run_times": ["r²SCAN+rVV10 relaxation, perturbation theory with a field and Allen–Feldman sums in our DFT code (101 atoms): 543 s on 16 vCPUs (AMD EPYC)."]}